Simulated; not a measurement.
{"material": "amorphous Si₄₅Y₃₅B₂₀ oxynitride with 20% N", "nominal_atomic_percent": {"B": 7.79, "N": 12.21, "O": 48.85, "Si": 17.52, "Y": 13.63}, "how_its_cells_were_made": "The learned potential PET-MAD-S 1.6 cooled 6 melts of about 100 atoms (starting temperature 3900 to 4400 K) at 110 to 120 K/ps, with its pressure corrected to DFT's, to 45% of their starting temperature, and then to 300 K in a few ps. VASP, in r²SCAN+rVV10 without spin, then relaxed each glass's atoms and volume at 0 K. Springs kept the hot anions from pairing. So fast a quench leaves more disorder than a real glass has, and the composition may really crystallise or unmix.", "caution": "Some of these results are doubtful; see the notes after them.", "cell": "Number 6 of 6. One cell's values scatter about the glass's.", "atoms_in_the_cell": {"B": 8, "N": 12, "O": 51, "Si": 18, "Y": 14}, "structure": {"method": "A learned potential's quench, last relaxed in r²SCAN+rVV10 by our DFT code.", "cubic_cell_side_angstrom": 10.99, "positions_angstrom": {"B": [[3.34, 1.39, 5.15], [8.59, 5.33, 8.19], [10.34, 9.24, 6.05], [1.1, 7.52, 9.97], [9.47, 6.16, 3.15], [6.04, 6.87, 4.07], [0.62, 3.67, 1.43], [3.26, 0.85, 0.58]], "N": [[8.58, 1.44, 2.48], [10.13, 5.71, 4.39], [1.6, 5.51, 3.52], [2.1, 7.86, 10.77], [5.45, 0.15, 9.37], [8.37, 9.96, 9.68], [0.23, 7.37, 8.97], [7.53, 8.62, 1.98], [0.54, 9.56, 5.33], [10.89, 3.4, 2.7], [2.58, 0.3, 4.66], [10.02, 7.26, 2.42]], "O": [[2.29, 8.47, 2.61], [5.78, 6.05, 2.96], [3.61, 0.81, 1.84], [5.78, 8.01, 9.52], [2.03, 3.89, 1.4], [8.63, 7.3, 0.03], [6.93, 3.09, 6.72], [6.01, 2.82, 10.06], [6.59, 6.43, 5.21], [6.81, 5.28, 10.98], [2.73, 2.5, 5.9], [4.39, 5.61, 6.76], [7.42, 0.65, 6.23], [5.96, 10.65, 3.19], [10.92, 0.9, 3.84], [3.58, 7.86, 7.82], [8.41, 5.38, 2.72], [9.07, 5.24, 6.92], [0.94, 3.41, 7.86], [9.48, 10.22, 6.5], [3.34, 6.24, 1.61], [2.46, 10.82, 0.01], [2.34, 5.45, 8.43], [0.54, 3.8, 5.45], [8.96, 2.67, 4.59], [7.24, 8.96, 7.08], [4.32, 8.61, 0.98], [10.01, 9.42, 0.85], [7.19, 0.69, 0.31], [1.85, 6.79, 6.31], [4.69, 1.57, 5.05], [4.26, 4.66, 10.58], [1.16, 1.69, 9.68], [7.87, 9.67, 4.57], [9.44, 2.41, 7.32], [4.12, 2.56, 8.32], [3.69, 1.84, 10.69], [7.58, 6.24, 8.4], [0.63, 1.14, 6.33], [6.24, 3.69, 4.19], [5.81, 3.63, 1.6], [0.08, 3.89, 0.19], [9.39, 4.84, 9.19], [5.68, 8.23, 3.91], [2.41, 10.41, 8.51], [3.91, 4.25, 3.26], [10.25, 8.0, 6.64], [7.77, 1.37, 8.77], [0.12, 10.27, 9.6], [9.78, 0.93, 0.04], [8.51, 3.02, 0.15]], "Si": [[0.32, 4.55, 3.98], [5.49, 4.41, 2.97], [9.06, 8.2, 1.39], [9.86, 2.08, 3.36], [0.91, 0.23, 4.97], [6.85, 9.3, 3.32], [1.15, 2.65, 6.45], [2.91, 7.77, 1.25], [7.94, 1.92, 7.24], [2.72, 4.99, 2.45], [1.52, 0.14, 9.66], [5.7, 4.1, 0.01], [8.43, 1.58, 0.85], [7.13, 0.17, 9.74], [7.92, 10.06, 6.14], [9.76, 10.36, 10.56], [3.07, 6.35, 7.34], [4.9, 1.76, 9.52]], "Y": [[0.69, 7.54, 3.96], [0.22, 5.54, 7.32], [8.99, 5.07, 0.54], [2.48, 3.68, 9.82], [8.91, 8.05, 8.75], [8.16, 4.66, 5.04], [6.25, 7.33, 0.53], [10.06, 2.6, 9.39], [3.8, 10.15, 3.09], [4.06, 9.28, 9.73], [1.42, 8.77, 7.43], [4.8, 3.4, 6.39], [5.91, 7.25, 7.43], [6.89, 1.52, 4.06]]}}, "density": {"method": "The volume that VASP's r²SCAN+rVV10 gave after the learned potential's quench.", "known_error": "It was 4% from the measured density (root mean square) in 45 oxide glasses and dense films.", "g_per_cm3": 3.53}, "thermal_conductivity": {"method": "Calculated by the harmonic theory of Allen and Feldman, in r²SCAN+rVV10 without spin, by our plane-wave PAW DFT code. That relaxed the cell's atoms again at its volume, to 0.003 eV/Å, and found its force constants by perturbation theory, at 500 eV and Γ. They were interpolated to 4×4×4 wavevectors, with the long-ranged forces of the Born charges. A mode's diffusivity sums its couplings to the others by the heat flux, and we gave that sum's delta function a Gaussian's standard deviation of 1.4 meV, which is four spacings of the lower half of the modes. The modes have Bose–Einstein statistics, and the structure is frozen at every temperature. Anharmonicity, the long free paths of sound waves, any electrons' heat and a film's interfaces are left out.", "known_error": "It usually reads low, and it failed its check on films. For about 55 bulk oxide glasses at room temperature, it gave a median 0.8 of the measured value, and 0.65 to 1.1 for eight in ten. About a quarter of those were measured as diffusivities, which we multiplied by our own heat capacities. For 19 oxide and nitride films the median was 0.8 too, but that range was 0.5 to 1.6, and it predicted the changes between one laboratory's films no better than assuming none. In–Zn and In–Ga–Zn oxides read 0.45 to 0.75, and no oxide of Hf or Zr could be checked. Other temperatures are nearly unchecked, and the cold values can be much lower still, as Si₃N₄'s was at 100 K.", "at_300_k_w_per_m_k": 0.731, "along_x_y_and_z_at_300_k_w_per_m_k": [0.828, 0.718, 0.648], "by_temperature_w_per_m_k": {"100 K": 0.406, "150 K": 0.539, "200 K": 0.626, "250 K": 0.687, "300 K": 0.731, "400 K": 0.791, "500 K": 0.829, "600 K": 0.853}}, "dielectric_response": {"method": "Perturbation theory in r²SCAN+rVV10 by our DFT code, on a shifted 2×2×2 mesh, with the ions' part from the harmonic modes at Γ. One soft mode can dominate that part in a cell.", "known_error": "These weren't themselves checked against measurements. In 356 oxide cells both constants were a median 2% above those of a method in VASP, whose static constant erred by about 25% against measured oxides. That one was 1.6 to 1.8 times too high for five of nine films with much La or Zr, and only 0.4 to 0.6 of the four highest measured constants, those of Nb₂O₅, SrTa₂O₆, LaLuO₃ and a bismuth borate.", "electronic_dielectric_constant": 3.14, "static_dielectric_constant": 9.76, "mean_born_charges_e": {"B": 1.97, "N": -2.22, "O": -1.93, "Si": 3.25, "Y": 3.65}}, "notes_on_the_results": {"caution": ["In this cell, as last relaxed in r²SCAN+rVV10 by our DFT code, boron has only two neighbours within 2 Å at 1 of 8 sites. The learned potential's fast quench often leaves such atoms, which a real glass needn't have. In r²SCAN+rVV10, cells with them typically have a harmonic mode at 1,800 to 2,100 cm⁻¹, which cells without them lack."]}, "run_times": ["r²SCAN+rVV10 relaxation, perturbation theory with a field and Allen–Feldman sums in our DFT code (103 atoms): 468 s on 16 vCPUs (AMD EPYC)."]}